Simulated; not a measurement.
{"formula": "PbAcO2Cl", "space_group": "I4mm", "property": "electric field gradients and quadrupole couplings", "method": {"name": "r²SCAN+rVV10", "program": "dft", "known_error": "In our tests on 74 crystals, 83 quadrupole couplings of various elements lay typically 10% from the measured ones, and within 25% four times in five, though small ones can be far off."}, "notes": ["The gradients are for atoms at rest. Vzz is the tensor's principal value of largest size. A coupling is the size of eQVzz/h, for the isotope's tabulated quadrupole moment Q (Stone, IAEA, INDC(NDS)-0833, 2021).", "Spin–orbit coupling is left out, which can move the gradients at and beside Pb. In our tests it moved some heavy elements' by next to nothing, and Bi's in Bi₂Se₃ by over half.", "We haven't compared a gradient at Pb and Ac with measurement, so the known error doesn't cover it.", "The remaining notes are on the crystal's structure and ground state.", "The gap in r²SCAN+rVV10 is typically 20 to 30% too narrow, by our tests.", "With spin–orbit coupling a gap in r²SCAN+rVV10 is usually too narrow, so it needn't be nearer the real one than the gap without."], "caution": "Some of these results are doubtful; see the notes after them.", "values": {"sites": {"Pb": {"Vzz_1e21_V_per_m2": -15.0, "asymmetry": 0.0}, "Ac": {"Vzz_1e21_V_per_m2": 22.2, "asymmetry": 0.0}, "O": {"Vzz_1e21_V_per_m2": 4.35, "asymmetry": 0.88, "isotope": "17O", "quadrupole_coupling_size_MHz": 2.69, "highest_NQR_line_MHz": 0.727}, "Cl": {"Vzz_1e21_V_per_m2": -2.6, "asymmetry": 0.0, "Vzz_axis": "along c", "isotope": "35Cl", "quadrupole_coupling_size_MHz": 5.15, "highest_NQR_line_MHz": 2.57}}}, "structure": {"cell": {"a": 4.123, "c": 12.619}, "sites": [["Pb", "2a", 0, 0, 0], ["Ac", "2a", 0, 0, 0.3084], ["O", "4b", 0, 0.5, 0.4085], ["Cl", "2a", 0, 0, 0.6846]], "relaxed_in": "r²SCAN+rVV10", "starting_structure": "a calculated one from the Alexandria database"}, "ground_state": {"method": "r²SCAN+rVV10", "program": "dft", "energy_above_hull_meV_per_atom": 53, "magnetic_order": "none"}, "notes_on_the_results": {"notes": ["By Löwdin's projections, Cl's p orbital along the axis of Vzz holds 1.84 electrons, and the two across it 1.80 each on average. These counts move charge from anions to cations, so they compare only between sites with like neighbours, and to about 0.03 electron. In our tests an imbalance of under 0.2 electron followed the gradient poorly.", "Where the asymmetry is near 1, Vzz's sign and axis say little."]}, "run_times": {"this_property": ["r²SCAN+rVV10 single point with electric field gradients (5 atoms, 400 k-points): 25 s on 4 vCPUs (Intel Xeon).", "r²SCAN+rVV10 single point (5 atoms, 400 k-points): 26 s on 4 vCPUs (Intel Xeon).", "Together these used 3.4 vCPU-minutes."]}}